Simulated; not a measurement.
{"formula": "Fr2RbCmF6", "space_group": "Fm-3m", "property": "relaxed structure and formation energy", "method": {"name": "r²SCAN", "program": "dft", "known_error": "On compounds of Pa to Cm in our tests, with or without rVV10, it missed over 50 measured formation enthalpies by 0.07 to 0.08 eV per atom and 147 volumes by 2.2% on average."}, "notes": ["DFT took every step of the relaxation. No distortion of lower symmetry was looked for, except any that an order of spins or orbitals brings, so the crystal may be unstable against one.", "The values with spin–orbit coupling rest on a further run, with no atom moved and the spins started along c. All the others leave it out. With Pa to Cm we haven't tested the coupling's effect on the formation energy against measurement, and it can differ much between functionals and between programs.", "The hull is built from a list of measured and predicted phases of these elements, in the same method. Most of those were relaxed by a learned potential and then loosely by DFT, which in a few left the potential's cell as it was.", "The density takes Cm's mass number as 247.", "Our list of phases has no other structure of this formula, so none was compared.", "Nearly all the compounds of Cm and Fr from which the hull is built are copies of like elements' compounds, so a missing competing phase is likelier than usual.", "Francium and curium have no stable isotopes, so this crystal is radioactive.", "The gap of a halide in r²SCAN is typically 25 to 35% too narrow, by our tests.", "With spin–orbit coupling a gap in r²SCAN is usually too narrow, so it needn't be nearer the real one than the gap without.", "r²SCAN can choose the wrong magnetic order, or give one to a crystal that really has none."], "caution": "Some of these results are doubtful; see the notes after them.", "structure": {"cell": {"a": 9.879}, "sites": [["Fr", "8c", 0.25, 0.25, 0.25], ["Rb", "4a", 0, 0, 0], ["Cm", "4b", 0.5, 0.5, 0.5], ["F", "24e", 0.2707, 0, 0]], "relaxed_in": "r²SCAN", "before_relaxation": {"source": "a guess, made by putting other elements into another crystal's structure, with its cell estimated from like compounds, by learned potentials and a fit to DFT's volumes", "space_group": "Fm-3m", "cell": {"a": 9.923}, "sites": [["Fr", "8c", 0.25, 0.25, 0.25], ["Rb", "4a", 0, 0, 0], ["Cm", "4b", 0.5, 0.5, 0.5], ["F", "24e", 0.2715, 0, 0]]}}, "values": {"formation_energy_eV_per_atom": -3.407, "energy_above_hull_meV_per_atom": 13, "band_gap_eV": 3.65, "gap_is_direct": true, "least_direct_gap_eV": 3.65, "density_g_per_cm3": 6.15, "volume_Å3_per_atom": 24.1, "magnetic_order": "ferromagnetic", "kind_of_order_is_decided_in_this_method": false, "net_moment_μB_per_formula_unit": 7.0, "formation_energy_with_spin_orbit_eV_per_atom": -3.397, "band_gap_with_spin_orbit_eV": 2.88, "dimensions_of_bonding": 3, "is_polar": false, "nearest_neighbours_Å": {"Cm–F": 2.27, "Rb–F": 2.67, "Fr–F": 3.5}, "neighbours": {"Fr": "12 F at 3.50 Å [FrF₁₂ cuboctahedron]", "Rb": "6 F at 2.67 Å [RbF₆ octahedron]", "Cm": "6 F at 2.27 Å [CmF₆ octahedron]", "F": "1 Cm at 2.27 Å, 1 Rb at 2.67 Å and 4 Fr at 3.50 Å"}, "lowest_mixture_of_other_formulas": [{"formula": "RbCmF4", "space_group": "Pnma", "share_of_atoms": 0.6, "formation_energy_eV_per_atom": -3.859, "structure_is_by_analogy": true}, {"formula": "FrF", "space_group": "Fm-3m", "share_of_atoms": 0.4, "formation_energy_eV_per_atom": -2.761, "structure_is_by_analogy": true}], "energy_above_that_mixture_meV_per_atom": 13}, "notes_on_the_results": {"notes": ["The lowest orders that were compared lie within 1 meV per magnetic atom of each other, so in this method the crystal would order only below about 10 K, if at all, unless other pairs of spins couple more strongly.", "The formation energy is relative to bcc Fr (a calculated form, as the solid has never been made), bcc Rb, antiferromagnetic distorted double hcp Cm and F₂ molecules.", "The relaxed crystal is itself among the listed phases, one built by analogy with a form of Cs₂RbYF₆.", "The magnetic order is undecided, since the lowest states are too close to rank with confidence.", "The gap depends on the order: in r²SCAN and on the same k-points, another state, with opposed spins and no net moment, has a gap that is 0.07 eV wider.", "The band gap is direct, at Γ. Both edges of the gap belong to the majority spin."]}, "run_times": {"relaxation_and_ground_state": ["r²SCAN single point, 5 runs (spin-polarised): from 33 s (10 atoms, 4×4×4 k-mesh, light settings) to 2.0 min (20 atoms, 32 k-points, light settings) on 4 vCPUs (Intel Xeon), summing to 5.8 min.", "r²SCAN single point (20 atoms, 108 k-points, spin-polarised): 27 s on 16 vCPUs (Intel Xeon).", "r²SCAN relaxation (10 atoms, 4×4×4 k-mesh, spin-polarised, 5 steps): 62 s on 4 vCPUs (Intel Xeon).", "r²SCAN single point with band energies, 3 runs (10 atoms, spin-polarised): from 20 s (3×3×3 k-mesh, bands at 6 k-points) to 1.8 min (6×6×6 k-mesh, bands at 2 k-points) on 4 vCPUs (Intel Xeon), summing to 2.8 min.", "r²SCAN+SOC single point with band energies (10 atoms, 3×3×3 k-mesh, bands at 6 k-points): 2.2 min on 4 vCPUs (Intel Xeon).", "r²SCAN+SOC single point with band energies (10 atoms, 3×3×3 k-mesh, with a search for the band edges over many further k-points): 2.7 min on 16 vCPUs (Intel Xeon).", "Together these used 98 vCPU-minutes."]}}